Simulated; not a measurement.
{"formula": "Sr2Ta2O7", "space_group": "C2/m", "property": "Bader charges", "method": {"name": "r²SCAN, with Bader's analysis of the density", "program": "our DFT code", "known_error": "In our tests on over 100 crystals, our DFT code's and VASP's mean charges of an element differed by 0.01 e in the median, and by about 0.3 e at most, in perchlorates, where our DFT code's match a calculation with all the electrons."}, "notes": ["Sites are numbered by element in the order of the structure's list, and are given only where an element's atoms differ by 0.05 e or more.", "A Bader charge is not an oxidation state: in a salt it's usually smaller, and in an alloy it also counts how the atoms share the space.", "Our own script averages the atoms' charges, and gives any maximum of the density on a bond between two like atoms of a non-metal or metalloid to those atoms.", "The values leave out spin–orbit coupling.", "The remaining notes are on the crystal's structure and ground state.", "In a wide-gap oxide of Ti, V, Nb, Ta, Mo or W, the gap in r²SCAN is typically 0 to 15% below the measured edge of absorption, by our tests."], "caution": "The crystal's structure or ground state is in some doubt; see the notes after the results.", "values": {"mean_charges_e": {"Sr": 1.66, "Ta": 2.89, "O": -1.3}, "charges_of_unlike_sites_e": {"O1": -1.27, "O2": -1.35, "O3": -1.28}, "mean_basin_volumes_Å3": {"Sr": 17.8, "Ta": 11.3, "O": 19.5}}, "structure": {"cell": {"a": 6.824, "b": 10.348, "c": 5.676, "beta": 101.97}, "sites": [["Sr", "4g", 0, 0.3138, 0], ["Ta", "4i", 0.2509, 0, 0.3928], ["O", "2c", 0, 0, 0.5], ["O", "4i", 0.4347, 0, 0.6979], ["O", "8j", 0.2231, 0.1491, 0.213]], "relaxed_in": "r²SCAN", "starting_structure": "a calculated one from the Alexandria database"}, "ground_state": {"method": "r²SCAN", "program": "our DFT code", "energy_above_hull_meV_per_atom": 109, "magnetic_order": "none"}, "notes_on_the_results": {"notes": ["The remaining notes are on the crystal's structure and ground state.", "The crystal lies 109 meV per atom above another structure of this formula, one from the Materials Project in space group Cmc2_1."]}, "run_times": {"this_property": ["Our DFT code, r²SCAN single point with Bader charges (11 atoms, 216 k-points): 17 s on 4 vCPUs (AMD EPYC)."]}}